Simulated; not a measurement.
{"formula": "La2NiRuO6", "space_group": "P2_1/c", "property": "effective masses", "method": {"name": "r²SCAN+U without spin–orbit coupling or phonons, as the bare bands' conductivity masses, averaged over each edge's carriers at 300 K", "program": "The DFT code and BoltzTraP2 26.3.1"}, "notes": ["A carrier's mass is the harmonic mean over directions.", "The distance to the next band is the least at one k-point, among the states within 0.1 eV of the edge.", "A density-of-states mass is that of one band with both spins which would hold as many carriers.", "The moments are held in their order, which a real crystal may have lost at 300 K. Another order, even of nearly the same energy, can halve or double a heavy mass.", "These masses can depend strongly on the U, and with the same U two codes differed by a quarter in one of our tests. Real carriers in such a crystal may hop as small polarons, which are left out.", "Coordinates of k are in the reciprocal axes of the conventional cell.", "The remaining notes are on the crystal's structure and ground state.", "r²SCAN+U can choose the wrong magnetic order, or give one to a crystal that really has none."], "caution": "Some of these results are doubtful; see the notes after them.", "structure": {"cell": {"a": 5.593, "b": 5.587, "c": 9.651, "beta": 125.22}, "sites": [["La", "4e", 0.2595, 0.0514, 0.7512], ["Ni", "2a", 0, 0, 0], ["Ru", "2d", 0.5, 0, 0.5], ["O", "4e", 0.1689, 0.0083, 0.2534], ["O", "4e", 0.2497, 0.6992, 0.0411], ["O", "4e", 0.3441, 0.2113, 0.0482]], "relaxed_in": "r²SCAN+U (U = 2.4 eV on Ni)", "starting_structure": "a measured one from the Crystallography Open Database"}, "values": {"electron_mass_mₑ": 2.2, "electron_masses_by_direction_mₑ": {"at 7° from the normal to the ab plane": 1.5, "along b": 2.1, "at 7° from a": 4.1}, "electron_density_of_states_mass_mₑ": 1.2, "effective_density_of_conduction_states_at_300_K_per_cm3": 3.5e+19, "conduction_bottom_at": "zone-boundary point k = (0.5, 0, 0)", "distance_to_the_next_conduction_band_of_its_spin_eV": 0.11, "distance_to_the_conduction_bottom_of_the_other_spin_eV": 1.28, "hole_mass_mₑ": 3.6, "hole_masses_by_direction_mₑ": {"at 14° from c": 2.0, "at 14° from the normal to the bc plane": 5.3, "along b": 7.4}, "hole_density_of_states_mass_mₑ": 2.9, "effective_density_of_valence_states_at_300_K_per_cm3": 1.2e+20, "valence_top_at": "Γ", "distance_to_the_next_valence_band_of_its_spin_eV": 0.13, "distance_to_the_valence_top_of_the_other_spin_eV": 0.52}, "ground_state": {"method": "r²SCAN+U", "program": "dft", "energy_above_hull_meV_per_atom": 0, "magnetic_order": "ferrimagnetic"}, "notes_on_the_results": {"notes": ["The gap of these bands, 0.26 eV, is well under HSE06's, 1.66, but HSE06 can overstate the gaps of such compounds, so either may be the nearer.", "The real crystal may be a metal, without these band edges.", "The remaining notes are on the crystal's structure and ground state.", "Against the structure on which the magnetic orders were first compared, the lowest one's relaxation shifts atoms by up to 0.06 Å.", "The crystal has moments on Ru, which has no U, and in our tests on such compounds so narrow a gap in r²SCAN+U was typically a seventh of HSE06's.", "The ground state leaves out spin–orbit coupling, which is strong on Ru, and can change or remove the moments, and with them the order and any gap."], "on_the_method": {"known_error": "We have no test on magnets or on bands as narrow as its holes', whose masses depend strongly on the functional and the U, and whose real carriers often hop as small polarons."}}, "run_times": {"this_property": ["r²SCAN+U single point with band energies, 5 runs (20 atoms, 160 k-points, spin-polarised): from 47 s (bands at 144 k-points) to 2.0 min (bands at 288 k-points) on 16 vCPUs, summing to 6.7 min.", "BoltzTraP2, band interpolation and Boltzmann transport (20 atoms, 6 bands, 459 irreducible k-points): 8 s on 4 vCPUs (AMD EPYC).", "Together these used 1.8 vCPU-hours."]}}